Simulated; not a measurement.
{"formula": "KNaTe", "space_group": "Pnma", "property": "Seebeck coefficient against doping and temperature", "of": {"carriers": "electrons"}, "method": {"name": "Boltzmann equation at a constant relaxation time, on HSE06's bands with spin–orbit coupling, as our own script fitted them to its levels and r²SCAN's", "program": "The DFT code and BoltzTraP2 26.3.1", "known_error": "In our only tests with gaps over 1 eV in r²SCAN, on three oxides and TiCoSb, whose gaps reach 2.2 eV, it fell short of all 14 measured coefficients, typically by a third. Our checks add no k-points between the lines that a note describes, so a value can occasionally be off by several times what they show, above all where many bands cross near an edge, as in a supercell."}, "notes": ["Each mass is that of one parabolic band with as many electrons and the same conductivity or Seebeck coefficient.", "The values without an axis are for grains of all orientations side by side.", "While one sign of carrier conducts, the coefficient depends on how the relaxation time changes with energy, and not on its length. The second set of values has scattering in proportion to the density of states, which in doped crystals missed measurements by more, nearly always falling short, and sometimes had the wrong sign.", "The highest power factor is sought among the dopings of 10¹⁷ to 10²¹ per cm³ that give the coefficient the carriers' own sign, and leave the Fermi level within 0.5 eV of the gap.", "Doping only moves the Fermi level in the static crystal's bands, which is crude at 10²¹ per cm³. Phonon drag and polarons are left out, and whether the crystal can be so doped or so heated isn't calculated.", "The remaining notes are on the crystal's structure and ground state.", "The gap in r²SCAN+rVV10 is typically 20 to 30% too narrow, by our tests.", "With spin–orbit coupling a gap in r²SCAN+rVV10 is usually too narrow, so it needn't be nearer the real one than the gap without."], "values": {"net_doping_per_cm3": [1e+18, 1e+19, 1e+20, 1e+21], "seebeck_coefficient_microvolt_per_K": {"300 K": [-305, -129, -34, null], "600 K": [-395, -206, -67, null], "900 K": [-449, -256, -97, null]}, "seebeck_coefficient_with_scattering_by_density_of_states_microvolt_per_K": {"300 K": [-259, null, -16, null], "600 K": [-344, -159, -33, null], "900 K": [-395, -203, -52, null]}, "seebeck_coefficient_by_axis_microvolt_per_K": {"a": {"300 K": [-305, -129, -34, null], "600 K": [-395, -205, -66, null], "900 K": [-449, -255, -96, null]}, "b": {"300 K": [-304, -129, -34, null], "600 K": [-394, -205, -66, null], "900 K": [-449, -255, -96, null]}, "c": {"300 K": [null, null, -35, null], "600 K": [-396, -206, -68, null], "900 K": [-450, -257, -98, null]}}, "conductivity_over_relaxation_time_1e18_per_ohm_m_s": {"300 K": [0.12, 1.2, 9.8, null], "600 K": [0.11, 1.1, 9.7, null], "900 K": [0.11, 1.1, 9.4, null]}, "conductivity_over_relaxation_time_by_axis_1e18_per_ohm_m_s": {"a": {"300 K": [0.12, 1.2, 9.7, null], "600 K": [0.11, 1.1, 9.5, null], "900 K": [0.11, 1.1, 9.2, null]}, "b": {"300 K": [0.12, 1.1, 9.4, null], "600 K": [0.11, 1.1, 9.2, null], "900 K": [0.1, 1.0, 9.0, null]}, "c": {"300 K": [null, 1.2, 10, null], "600 K": [0.12, 1.2, 10, null], "900 K": [0.11, 1.1, 9.9, null]}}, "fermi_level_above_the_conduction_band_bottom_eV": {"300 K": [-0.02, 0.06, 0.31, null], "600 K": [-0.11, 0.03, 0.3, null], "900 K": [-0.21, -0.02, 0.28, null]}, "conductivity_mass_in_electron_masses": {"300 K": [0.24, 0.24, 0.29, null], "600 K": [0.25, 0.25, 0.29, null], "900 K": [0.26, 0.27, 0.3, null]}, "seebeck_mass_in_electron_masses": {"300 K": [0.23, 0.23, 0.25, null], "600 K": [0.23, 0.23, 0.25, null], "900 K": [0.24, 0.24, 0.25, null]}, "highest_power_factor_over_relaxation_time_1e10_W_per_m_K2_s": {"300 K": 1.9, "600 K": 5.3, "900 K": 9.4}, "doping_at_that_power_factor_per_cm3": {"300 K": 9e+18, "600 K": 3e+19, "900 K": 5e+19}, "seebeck_coefficient_at_that_power_factor_microvolt_per_K": {"300 K": -137, "600 K": -137, "900 K": -139}, "gap_of_these_bands_eV": 2.67}, "structure": {"cell": {"a": 8.497, "b": 5.112, "c": 9.17}, "sites": [["K", "4c", 0.0104, 0.25, 0.1895], ["Na", "4c", 0.1479, 0.25, 0.5753], ["Te", "4c", 0.2773, 0.25, 0.8959]], "relaxed_in": "r²SCAN+rVV10", "starting_structure": "a measured one from the Crystallography Open Database"}, "ground_state": {"method": "r²SCAN+rVV10", "program": "dft", "energy_above_hull_meV_per_atom": 0, "magnetic_order": "none"}, "notes_on_the_results": {"notes": ["The bands are r²SCAN's, corrected by a fit to HSE06's own levels at 36 k-points. Near the edges the fit misses a point that is left out of it by about 3 meV, on average.", "The bands have a gap of 2.67 eV, against a gap of 2.52 eV in r²SCAN with spin–orbit coupling.", "Within 0.3 eV of their bottom, the conduction bands have minima at Γ (one valley).", "The sums count the calculated bands' states within 1.2 eV of the band edges, with BoltzTraP2's limit on the Fermi function's argument (fd._FD_XMAX) set to 60. For the second set, our script finds the mean squared velocity at each energy in bins of 0.005 meV, on up to eight randomly shifted k-meshes.", "BoltzTraP2 interpolated the bands from 232 k-points that symmetry leaves distinct, and misses further points near the edges by about 2 meV. The crystal's lattice planes lie up to 9.2 Å apart, so each k-point near a band edge was put on a line of 12 across the zone, at right angles to those planes. As a check, the sums were repeated with lines of half as many, and with a Fourier series that is smoother from one line to the next, each time with other random shifts. That changes the given tables of Seebeck coefficients and conductivities by 5% or less, with a coefficient's size taken as at least 86 μV/K and at most 500. Any that it changes by over 5%, or doesn't give, is null, as is an axis's coefficient wherever its conductivity is. So is any mass or power factor that rests on one, or itself changes by over 10%, or whose best doping isn't settled.", "A Seebeck coefficient is also null where the Fermi level would lie over 0.5 eV beyond the gap, which wasn't calculated.", "The remaining notes are on the crystal's structure and ground state.", "An estimate puts this formula's other structure higher. It rests on a stored DFT result in the DFT code's r²SCAN, shifted by a fit to the scale of the DFT code's r²SCAN+rVV10. Only the shift depends on a structure that a learned potential relaxed."]}, "run_times": {"this_property": ["r²SCAN single point, 2 runs (12 atoms): 5 s (24 k-points) and 12 s (90 k-points) on 4 vCPUs.", "r²SCAN single point with band energies (12 atoms, 24 k-points, bands at 54 k-points): 8 s on 16 vCPUs (AMD EPYC).", "r²SCAN single point with band energies (12 atoms, 24 k-points, bands at 4 k-points): 8 s on 4 vCPUs (Intel Xeon 6975P-C).", "r²SCAN+SOC single point with band energies, 4 runs (12 atoms, 24 k-points): from 11 s (bands at 6 k-points) to 29 s (bands at 41 k-points) on 16 vCPUs, summing to 75 s.", "Gaussian-process model of a hybrid's correction to the bands, 3 runs: 1 s each on 4 vCPUs (AMD EPYC), summing to 3 s.", "HSE06+SOC single point with band energies, 2 runs (12 atoms, 8 k-points, light settings): 1.8 min (bands at 12 k-points) and 2.5 min (bands at 18 k-points) on 16 vCPUs (AMD EPYC).", "r²SCAN+SOC single point with band energies, 2 runs (12 atoms, 24 k-points, bands at 82 k-points): 3.5 to 4.1 min each on 16 vCPUs (Intel Xeon).", "BoltzTraP2, band interpolation and Boltzmann transport, 3 runs (12 atoms, 12 bands): from 14 s to 16 s (both of those: 232 irreducible k-points) on 4 vCPUs (Intel Xeon), summing to 44 s.", "BoltzTraP2, band interpolation and search for valleys (12 atoms, 12 bands, 74 irreducible k-points): 4 s on 4 vCPUs (Intel Xeon).", "Together these used 3.6 vCPU-hours."]}}